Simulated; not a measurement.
{"series": "Selective deposition: a molecule's loss from a layer of SiMe₂Cl₂ [dichlorodimethylsilane] on each surface, by heat", "what_changes": "the surface", "about": "These values are gathered from the members' own records, and the series may have further members that aren't given here. A pair of members is compared in the methods that have both. The methods disagree on it if two put it in opposite orders, each by more than any stated margin, and it's otherwise too close to tell if one is within that margin. Signs are counted likewise. A percentage is null where the mean size is within the margin. Agreement between methods doesn't show that they're right.", "quantities": [{"quantity": "the energy of the fastest reaction's top, from the reactants, in eV", "methods_and_checks": ["Each member is the first loss from one small, full layer, of a molecule from its better-held half (or of the nearest pairs, for a disulfide). A molecule's going back as it came is left out of the losses by heat. Which sorts were searched depends on what lies near those molecules, such as a proton of the face's, so a difference between members may be their packings' doing. A lower path, or another reaction altogether, may exist. Plane-wave PAW DFT on slabs in the DFT code. Learned potentials proposed the structures, r²SCAN+rVV10 converged them, and any other method is a single point on those. Energies have no zero-point terms. The fastest of the searched reactions is taken for each member, by transition-state theory at 250 °C and 10 Pa, so its sort can change along the series. No rate can exceed the gas's collisions with a site. A star marks what is bound to the surface, and an amorphous face is one small patch, whose sites may not be typical. A product can fall back until its by-product leaves, or until a further step uses it up, which is assumed to take a second. An H atom that splits off an arriving molecule on a metal is assumed not to return. This method's transition states missed our check against measurements: r²SCAN+rVV10 put 18 of 19, mostly of small molecules on silicon and metals, lower against the gas than experiments do, and was off by 0.38 eV on average (76% of their mean size, or 3.7 decades in a rate at 250 °C), and rev-vdW-DF2 by 0.30 eV (59%). A second check judged r²SCAN+rVV10's mean errors by pass marks that we fixed beforehand. Its measurements are mostly of small molecules, and its desorptions mostly of weakly bound ones, near 200 K. The 55 free-energy barriers to desorption from metals were 22% off, mostly too high, which passes, but is no better than guessing one value for all (rev-vdW-DF2 was 30% off, mostly too low, and misses). Without Au and Ag r²SCAN+rVV10's error is 32%, which would miss. The 31 on bare oxides and graphite were 18% off, which passes (rev-vdW-DF2 was 29% off, and misses). The 20 prefactors of desorption were 1.5 decades off, mostly too high, which only just passes, but is no better than guessing one value for all. The 16 free-energy barriers to a first reaction on metals were 26% off, mostly too low, which misses (rev-vdW-DF2 was 26% off, mostly too low, and misses). The 14 free-energy barriers to a layer's decomposition on metals were 51% off, mostly too high, which misses, and is no better than guessing one value for all (rev-vdW-DF2 was 50% off, and misses). The worst was four times too high, in a perfect layer that left its fragments no free site, and 3 more layers gave no value. The 10 chances that a precursor reacts at a collision were 4.2 decades off, too high in 8, which misses, and is no better than guessing one value for all (rev-vdW-DF2 was 4.0 decades off, too high in 8, and misses). About half of those references are our estimates from the dose that saturates a face, whereas the calculation is for its best site. The 12 chances that H₂ or CH₄ reacts at a collision with a metal were 1.6 decades off, too high in 12, which passes (rev-vdW-DF2 was 1.0 decades off, too high in 10, and passes). The 43 full layers' densities were 27% off, which misses. On metals the outcome was right for 42 of 43 molecules that react on heating, and 18 of 27 that leave whole, which misses. Another 5 of its slowest cases hadn't ended. No rate was checked for a precursor of Mo, Ru or Hf, on a native oxide, or for any precursor on a layer. These are calculated steps on ideal slabs, and no forecast of whether or where a film grows, even where the methods agree. A rule that we built on such steps called 22 of 50 published cases of selective deposition rightly (44%), where always saying “no selectivity” gets 25."], "members": [{"member": "amorphous Al₂O₃ with 7.2 OH per nm²", "note": "C₂H₆ClOSi* + H* → C₂H₇ClOSi. In r²SCAN+rVV10 its products lie 0.72 eV above that top, which can matter more to its rate. The layer is crowded, in that its weakest molecule gains 0.9 eV less than a lone one in r²SCAN+rVV10. Any one molecule's loss can relieve that, so a fast loss may only thin the layer.", "r²SCAN+rVV10": 0.69, "rev-vdW-DF2": 0.59, "optB88-vdW": 0.62, "HSE06-D3(BJ)": 0.71, "ωB97M-V": 0.76}, {"member": "amorphous HfO₂ with 6.7 OH per nm²", "note": "C₂H₆ClOSi* + H* → C₂H₇ClOSi. Its saddle is very loose, or another motion's. In r²SCAN+rVV10 its products lie 0.79 eV above that top, which can matter more to its rate. The layer is crowded, in that its weakest molecule gains 0.7 eV less than a lone one in r²SCAN+rVV10. Any one molecule's loss can relieve that, so a fast loss may only thin the layer.", "r²SCAN+rVV10": 0.78, "rev-vdW-DF2": 0.6, "optB88-vdW": 0.58, "HSE06-D3(BJ)": 0.78, "ωB97M-V": 0.8}, {"member": "amorphous SiO₂ with 4.1 OH per nm²", "note": "C₂H₆ClOSi* + H* → C₂H₇ClOSi. In r²SCAN+rVV10 its products lie 0.57 eV above that top, which can matter more to its rate. The step C₂H₆ClOSi* + H* → C₂H₇ClOSi uses up a cell's 2 remaining acidic H, so by itself it can take at most 2 of its 4 molecules, and only thins the layer. The layer is crowded, in that its weakest molecule gains 0.3 eV less than a lone one in r²SCAN+rVV10. Any one molecule's loss can relieve that, so a fast loss may only thin the layer.", "r²SCAN+rVV10": 1.94, "rev-vdW-DF2": 1.75, "optB88-vdW": 1.81, "HSE06-D3(BJ)": 1.87, "ωB97M-V": 1.95}, {"member": "amorphous Si₃N₄ with 4.3 NH₂ and 4.3 NH per nm²", "note": "C₂H₇ClNSi* + H* → C₂H₈ClNSi. In r²SCAN+rVV10 its products lie 1.09 eV above that top, which can matter more to its rate. The layer is crowded, in that its weakest molecule gains 0.4 eV less than a lone one in r²SCAN+rVV10. Any one molecule's loss can relieve that, so a fast loss may only thin the layer.", "r²SCAN+rVV10": 2.4, "rev-vdW-DF2": 2.25, "optB88-vdW": 2.33, "HSE06-D3(BJ)": 2.4, "ωB97M-V": 2.58}, {"member": "bare Ru(0001)", "note": "SiC₂H₅Cl₂* → SiCH₃Cl* + CH₂* + Cl*. A path with no barrier was found. Bonds other than its own changed too, and the energies include that. Its cell is the wider one. In SiC₂H₅Cl₂* → SiCH₃Cl* + CH₂* + Cl* nothing was followed to the gas. Its products lie where the path ended, which may be far above their lowest places. So the molecule may decompose nearly as fast as it crosses that top. The layer stops before it's crowded, as one more molecule reacted further. Its open sites may make a loss far easier than in a denser layer. Of the layer's molecules, 1 broke further as it was packed. Only the others were tried, and the best held of those where the better-held half has none. Only the scission of one of each molecule's Si–C bonds was searched. Its other bonds may part far sooner."}, {"member": "bare TiN(100)", "note": "C₂H₆ClSi* → CH₃* + CH₃ClSi*. Its cell is the wider one. In C₂H₆ClSi* → CH₃* + CH₃ClSi* nothing was followed to the gas. Its products lie where the path ended, which may be far above their lowest places. So the molecule may decompose nearly as fast as it crosses that top. Only the scission of one of each molecule's Si–C bonds was searched. Its other bonds may part far sooner.", "r²SCAN+rVV10": 1.72, "rev-vdW-DF2": 1.74, "optB88-vdW": 1.77}, {"member": "bare W(110)", "note": "C₂H₆Si* → CH₃* + CH₃Si*. Its cell is the wider one. In C₂H₆Si* → CH₃* + CH₃Si* nothing was followed to the gas. Its products lie where the path ended, which may be far above their lowest places. So the molecule may decompose nearly as fast as it crosses that top. Only the scission of one of each molecule's Si–C bonds was searched. Its other bonds may part far sooner.", "r²SCAN+rVV10": 0.43, "rev-vdW-DF2": 0.37, "optB88-vdW": 0.36}], "agreement": {"margin": 0.03, "all methods": {"on_each_member's_sign": {"agree": 6, "disagree": 0}, "on_each_pair's_order": {"agree": 13, "disagree": 1, "too_close_to_tell": 1}}, "rev-vdW-DF2 against r²SCAN+rVV10": {"on_each_member's_sign": {"agree": 6, "disagree": 0}, "on_each_pair's_order": {"agree": 13, "disagree": 0, "too_close_to_tell": 2}, "mean_difference": -0.11, "mean_absolute_difference_as_percent_of_the_mean_size": 8.8, "mean_absolute_difference_in_changes_between_members_as_percent_of_their_mean_size": 10.0}, "optB88-vdW against r²SCAN+rVV10": {"on_each_member's_sign": {"agree": 6, "disagree": 0}, "on_each_pair's_order": {"agree": 14, "disagree": 1}, "mean_difference": -0.0817, "mean_absolute_difference_as_percent_of_the_mean_size": 7.4, "mean_absolute_difference_in_changes_between_members_as_percent_of_their_mean_size": 9.8}, "HSE06-D3(BJ) against r²SCAN+rVV10": {"on_each_member's_sign": {"agree": 4, "disagree": 0}, "on_each_pair's_order": {"agree": 6, "disagree": 0}, "mean_difference": -0.0125, "mean_absolute_difference_as_percent_of_the_mean_size": 1.5, "mean_absolute_difference_in_changes_between_members_as_percent_of_their_mean_size": 4.3}, "ωB97M-V against r²SCAN+rVV10": {"on_each_member's_sign": {"agree": 4, "disagree": 0}, "on_each_pair's_order": {"agree": 6, "disagree": 0}, "mean_difference": 0.07, "mean_absolute_difference_as_percent_of_the_mean_size": 4.8, "mean_absolute_difference_in_changes_between_members_as_percent_of_their_mean_size": 8.9}}}, {"quantity": "the fastest reaction's effective free-energy barrier G at 250 °C, in eV, such that its rate for a site is (kT/h) exp(−G/kT)", "methods_and_checks": ["Each member is the first loss from one small, full layer, of a molecule from its better-held half (or of the nearest pairs, for a disulfide). A molecule's going back as it came is left out of the losses by heat. Which sorts were searched depends on what lies near those molecules, such as a proton of the face's, so a difference between members may be their packings' doing. A lower path, or another reaction altogether, may exist. Plane-wave PAW DFT on slabs in the DFT code. Learned potentials proposed the structures, r²SCAN+rVV10 converged them, and any other method is a single point on those. Energies have no zero-point terms. The fastest of the searched reactions is taken for each member, by transition-state theory at 250 °C and 10 Pa, so its sort can change along the series. No rate can exceed the gas's collisions with a site. A star marks what is bound to the surface, and an amorphous face is one small patch, whose sites may not be typical. A product can fall back until its by-product leaves, or until a further step uses it up, which is assumed to take a second. An H atom that splits off an arriving molecule on a metal is assumed not to return. This method's transition states missed our check against measurements: r²SCAN+rVV10 put 18 of 19, mostly of small molecules on silicon and metals, lower against the gas than experiments do, and was off by 0.38 eV on average (76% of their mean size, or 3.7 decades in a rate at 250 °C), and rev-vdW-DF2 by 0.30 eV (59%). A second check judged r²SCAN+rVV10's mean errors by pass marks that we fixed beforehand. Its measurements are mostly of small molecules, and its desorptions mostly of weakly bound ones, near 200 K. The 55 free-energy barriers to desorption from metals were 22% off, mostly too high, which passes, but is no better than guessing one value for all (rev-vdW-DF2 was 30% off, mostly too low, and misses). Without Au and Ag r²SCAN+rVV10's error is 32%, which would miss. The 31 on bare oxides and graphite were 18% off, which passes (rev-vdW-DF2 was 29% off, and misses). The 20 prefactors of desorption were 1.5 decades off, mostly too high, which only just passes, but is no better than guessing one value for all. The 16 free-energy barriers to a first reaction on metals were 26% off, mostly too low, which misses (rev-vdW-DF2 was 26% off, mostly too low, and misses). The 14 free-energy barriers to a layer's decomposition on metals were 51% off, mostly too high, which misses, and is no better than guessing one value for all (rev-vdW-DF2 was 50% off, and misses). The worst was four times too high, in a perfect layer that left its fragments no free site, and 3 more layers gave no value. The 10 chances that a precursor reacts at a collision were 4.2 decades off, too high in 8, which misses, and is no better than guessing one value for all (rev-vdW-DF2 was 4.0 decades off, too high in 8, and misses). About half of those references are our estimates from the dose that saturates a face, whereas the calculation is for its best site. The 12 chances that H₂ or CH₄ reacts at a collision with a metal were 1.6 decades off, too high in 12, which passes (rev-vdW-DF2 was 1.0 decades off, too high in 10, and passes). The 43 full layers' densities were 27% off, which misses. On metals the outcome was right for 42 of 43 molecules that react on heating, and 18 of 27 that leave whole, which misses. Another 5 of its slowest cases hadn't ended. No rate was checked for a precursor of Mo, Ru or Hf, on a native oxide, or for any precursor on a layer. These are calculated steps on ideal slabs, and no forecast of whether or where a film grows, even where the methods agree. A rule that we built on such steps called 22 of 50 published cases of selective deposition rightly (44%), where always saying “no selectivity” gets 25."], "members": [{"member": "amorphous Al₂O₃ with 7.2 OH per nm²", "note": "C₂H₆ClOSi* + H* → C₂H₇ClOSi. In r²SCAN+rVV10 its products lie 0.72 eV above that top, which can matter more to its rate. In r²SCAN+rVV10 that rate is 10^6.5 s⁻¹. The layer is crowded, in that its weakest molecule gains 0.9 eV less than a lone one in r²SCAN+rVV10. Any one molecule's loss can relieve that, so a fast loss may only thin the layer.", "r²SCAN+rVV10": 0.68, "rev-vdW-DF2": 0.52, "optB88-vdW": 0.64, "HSE06-D3(BJ)": 0.77, "ωB97M-V": 0.77}, {"member": "amorphous HfO₂ with 6.7 OH per nm²", "note": "C₂H₆ClOSi* + H* → C₂H₇ClOSi. Its saddle is very loose, or another motion's. In r²SCAN+rVV10 its products lie 0.79 eV above that top, which can matter more to its rate. In r²SCAN+rVV10 that rate is 10^5.2 s⁻¹. The layer is crowded, in that its weakest molecule gains 0.7 eV less than a lone one in r²SCAN+rVV10. Any one molecule's loss can relieve that, so a fast loss may only thin the layer.", "r²SCAN+rVV10": 0.82, "rev-vdW-DF2": 0.54, "optB88-vdW": 0.73, "HSE06-D3(BJ)": 0.94, "ωB97M-V": 0.99}, {"member": "amorphous SiO₂ with 4.1 OH per nm²", "note": "C₂H₆ClOSi* + H* → C₂H₇ClOSi. In r²SCAN+rVV10 its products lie 0.57 eV above that top, which can matter more to its rate. In r²SCAN+rVV10 that rate is 10^-5.6 s⁻¹. The step C₂H₆ClOSi* + H* → C₂H₇ClOSi uses up a cell's 2 remaining acidic H, so by itself it can take at most 2 of its 4 molecules, and only thins the layer. The layer is crowded, in that its weakest molecule gains 0.3 eV less than a lone one in r²SCAN+rVV10. Any one molecule's loss can relieve that, so a fast loss may only thin the layer.", "r²SCAN+rVV10": 1.94, "rev-vdW-DF2": 1.75, "optB88-vdW": 1.86, "HSE06-D3(BJ)": 1.89, "ωB97M-V": 1.96}, {"member": "amorphous Si₃N₄ with 4.3 NH₂ and 4.3 NH per nm²", "note": "C₂H₇ClNSi* + H* → C₂H₈ClNSi. In r²SCAN+rVV10 its products lie 1.09 eV above that top, which can matter more to its rate. In r²SCAN+rVV10 that rate is 10^-13.5 s⁻¹. The layer is crowded, in that its weakest molecule gains 0.4 eV less than a lone one in r²SCAN+rVV10. Any one molecule's loss can relieve that, so a fast loss may only thin the layer.", "r²SCAN+rVV10": 2.76, "rev-vdW-DF2": 2.43, "optB88-vdW": 2.72, "HSE06-D3(BJ)": 2.97, "ωB97M-V": 3.02}, {"member": "bare Ru(0001)", "note": "SiC₂H₅Cl₂* → SiCH₃Cl* + CH₂* + Cl*. A path with no barrier was found. Bonds other than its own changed too, and the energies include that. In r²SCAN+rVV10 that rate is 10^12.6 s⁻¹. Its cell is the wider one. In SiC₂H₅Cl₂* → SiCH₃Cl* + CH₂* + Cl* nothing was followed to the gas. Its products lie where the path ended, which may be far above their lowest places. So the molecule may decompose nearly as fast as it crosses that top. The layer stops before it's crowded, as one more molecule reacted further. Its open sites may make a loss far easier than in a denser layer. Of the layer's molecules, 1 broke further as it was packed. Only the others were tried, and the best held of those where the better-held half has none. Only the scission of one of each molecule's Si–C bonds was searched. Its other bonds may part far sooner.", "r²SCAN+rVV10": 0.04, "rev-vdW-DF2": 0.1, "optB88-vdW": 0.26}, {"member": "bare TiN(100)", "note": "C₂H₆ClSi* → CH₃* + CH₃ClSi*. No value is given, since a reaction is crossed far faster than any lasts, so that the rate would rest on what happens next. Its cell is the wider one. In C₂H₆ClSi* → CH₃* + CH₃ClSi* nothing was followed to the gas. Its products lie where the path ended, which may be far above their lowest places. So the molecule may decompose nearly as fast as it crosses that top. Only the scission of one of each molecule's Si–C bonds was searched. Its other bonds may part far sooner."}, {"member": "bare W(110)", "note": "C₂H₆Si* → CH₃* + CH₃Si*. No value is given, since a reaction is crossed far faster than any lasts, so that the rate would rest on what happens next. Its cell is the wider one. In C₂H₆Si* → CH₃* + CH₃Si* nothing was followed to the gas. Its products lie where the path ended, which may be far above their lowest places. So the molecule may decompose nearly as fast as it crosses that top. Only the scission of one of each molecule's Si–C bonds was searched. Its other bonds may part far sooner."}], "agreement": {"margin": 0.05, "all methods": {"on_each_member's_sign": {"agree": 4, "disagree": 0, "too_close_to_tell": 1}, "on_each_pair's_order": {"agree": 9, "disagree": 0, "too_close_to_tell": 1}}, "rev-vdW-DF2 against r²SCAN+rVV10": {"on_each_member's_sign": {"agree": 4, "disagree": 0, "too_close_to_tell": 1}, "on_each_pair's_order": {"agree": 9, "disagree": 0, "too_close_to_tell": 1}, "mean_difference": -0.18, "mean_absolute_difference_as_percent_of_the_mean_size": 16.3, "mean_absolute_difference_in_changes_between_members_as_percent_of_their_mean_size": 13.4}, "optB88-vdW against r²SCAN+rVV10": {"on_each_member's_sign": {"agree": 4, "disagree": 0, "too_close_to_tell": 1}, "on_each_pair's_order": {"agree": 10, "disagree": 0}, "mean_difference": -0.006, "mean_absolute_difference_as_percent_of_the_mean_size": 7.5, "mean_absolute_difference_in_changes_between_members_as_percent_of_their_mean_size": 9.9}, "HSE06-D3(BJ) against r²SCAN+rVV10": {"on_each_member's_sign": {"agree": 4, "disagree": 0}, "on_each_pair's_order": {"agree": 6, "disagree": 0}, "mean_difference": 0.0925, "mean_absolute_difference_as_percent_of_the_mean_size": 7.6, "mean_absolute_difference_in_changes_between_members_as_percent_of_their_mean_size": 11.0}, "ωB97M-V against r²SCAN+rVV10": {"on_each_member's_sign": {"agree": 4, "disagree": 0}, "on_each_pair's_order": {"agree": 6, "disagree": 0}, "mean_difference": 0.135, "mean_absolute_difference_as_percent_of_the_mean_size": 8.7, "mean_absolute_difference_in_changes_between_members_as_percent_of_their_mean_size": 10.9}}}]}